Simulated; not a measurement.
{"formula": "Li2ZrF6", "space_group": "P-31m", "property": "relaxed structure and ground state", "method": {"name": "B3LYP", "program": "dft", "in_general": "The crystal is relaxed with density functional theory in a plane-wave PAW code, using B3LYP, a hybrid functional that was fitted to molecules, with a fifth of exact exchange, with spin. DFT starts from a learned potential's guess (PET-MAD or PET-OMat) where that lies near the starting structure, and from the starting structure too where the guess goes far. A few collinear magnetic orders are tried wherever a moment survives, and the relaxation keeps the starting symmetry unless such an order lowers it. All this is at 0 K, for perfectly ordered crystals, without zero-point energy, spin–orbit coupling, a Hubbard U or long-range dispersion forces. Here r²SCAN relaxes each crystal first and searches its magnetic orders. B3LYP then relaxes it again on a coarser k-mesh, and its energy is corrected to the usual mesh by the change that r²SCAN shows between the two. In HSE06, where we tested it, that leaves an error of about 2 meV per atom in an insulator, and up to 20 in a metal. Where both functionals give a crystal no moments and a gap of over 0.15 eV, and r²SCAN shows that the coarser mesh displaces its structure, that is corrected in the same way."}, "structure": {"cell": {"a": 5.011, "c": 4.683}, "sites": [["Li", "2c", "1/3", "2/3", 0], ["Zr", "1b", 0, 0, 0.5], ["F", "6k", 0.3273, 0, 0.2438]], "relaxed_in": "B3LYP", "starting_structure": "a measured one from the Crystallography Open Database", "before_relaxation": {"space_group": "P-31m", "cell": {"a": 4.973, "c": 4.658}, "sites": [["Li", "2c", "1/3", "2/3", 0], ["Zr", "1b", 0, 0, 0.5], ["F", "6k", 0.3276, 0, 0.245]]}}, "values": {"volume_Å3_per_atom": 11.31, "density_g_per_cm3": 3.57, "formation_energy_eV_per_atom": -3.738, "band_gap_eV": 9.2, "least_direct_gap_eV": 9.29, "magnetic_order": "none"}, "measured": ["Measured at an unlisted temperature: a = 4.973 Å and c = 4.658 Å (Brunton, Acta Crystallographica B 29, 2294, 1973; COD 2106851). The relaxed volume is 2.1% larger. In the measured cell, the relaxed fractional coordinates put every atom within 0.01 Å of its measured place."], "notes_on_the_results": {"notes": ["Relaxed Li₂ZrF₆: space group P-31m, 9 atoms in the primitive cell, 11.31 Å³ per atom, 3.57 g/cm³", "Neighbours: Li has 6 F at 2.04 Å [LiF₆ octahedron]. Zr has 6 F at 2.03 Å [ZrF₆ octahedron]. F has 1 Zr at 2.03 Å and 2 Li at 2.04 Å. The shortest Li–Li distance is 2.89 Å and Li–Zr 3.72 Å.", "Formation energy: −3.738 eV per atom, from bcc Li (space group Im-3m), hcp Zr (space group P6_3/mmc) and F₂ molecules.", "Magnetism: no moments.", "r²SCAN had relaxed the crystal to 10.95 Å³ per atom.", "Band gap (B3LYP): 9.20 eV, indirect, from Γ to M. The least direct gap is 9.29 eV, at a point near k = (0.45, 0, 0). On this structure r²SCAN's gap is 7.44 eV, and its least direct gap is 7.52 eV. Here k is in the reciprocal axes of the conventional cell."]}, "run_times": {"this_calculation": ["r²SCAN single point, 4 runs (9 atoms): from 3 s (4×4×4 k-mesh) to 5 s (8×8×8 k-mesh) on 4 vCPUs (AMD EPYC), summing to 17 s.", "r²SCAN relaxation (9 atoms, 5×5×5 k-mesh, 5 steps): 5 s on 4 vCPUs (AMD EPYC).", "B3LYP relaxation (9 atoms, 4×4×4 k-mesh, 5 steps): 10 s on 16 vCPUs (AMD EPYC).", "r²SCAN single point with band energies, 3 runs (9 atoms, 96 k-points): from 3 s (bands at 12 k-points) to 5 s (bands at 81 k-points) on 4 vCPUs (AMD EPYC), summing to 12 s.", "B3LYP single point with band energies (9 atoms, 4×4×4 k-mesh, bands at 3 k-points): 6 s on 16 vCPUs (AMD EPYC).", "Together these used 6.5 vCPU-minutes."]}}